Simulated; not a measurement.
{"formula": "C14H14CdN2O5", "space_group": "P-1", "property": "refractive index and optical absorption", "method": {"name": "r²SCAN+rVV10 by independent particles, moved to HSE06's gap, without excitons, local fields, phonons or spin–orbit coupling", "program": "dft", "known_error": "In our tests on 54 crystals with direct gaps over 1.2 eV, it missed the refractive index measured below the gap by 3% on average, while Abbe numbers were about a quarter too high, and absorption near the edge was often only half the measured."}, "notes": ["Local fields would lower the index and the absorption most for light polarised perpendicular to its chains.", "Coordinates of k are in the reciprocal axes of the conventional cell.", "The remaining notes are on the crystal's structure and ground state.", "The gap in r²SCAN+rVV10 is typically 20 to 30% too narrow, by our tests."], "values": {"refractive_index_at_long_wavelengths": 1.75, "electronic_permittivity": 3.05, "refractive_index_at_589_nm": 1.78, "refractive_index_at_589_nm_by_polarisation": {"at 32° from a": 1.69, "at 58° from b": 1.74, "at 28° from c": 1.92}, "birefringence_at_long_wavelengths": 0.21, "birefringence_at_589_nm": 0.234, "abbe_number": 26, "onset_of_direct_absorption_at_1_per_μm_eV": 4.68, "onset_above_band_gap_eV": 0.19, "onset_of_direct_absorption_at_10_per_μm_eV": 4.89, "direct_absorption_at_589_nm_per_μm": 0, "efficiency_of_an_ideal_solar_cell_0.5_μm_thick_by_direct_absorption_percent": 0.0}, "structure": {"cell": {"a": 7.168, "b": 8.075, "c": 12.643, "alpha": 111.23, "beta": 91.48, "gamma": 96.65}, "sites": [["N", "2i", 0.1544, 0.2989, 0.1402], ["N", "2i", 0.2824, 0.6648, 0.3842], ["H", "2i", 0.0506, 0.1819, 0.2515], ["H", "2i", 0.0969, 0.561, 0.4724], ["H", "2i", 0.1177, 0.2122, 0.5495], ["H", "2i", 0.167, 0.0092, 0.4483], ["H", "2i", 0.218, 0.5787, 0.9511], ["H", "2i", 0.212, 0.0561, 0.5962], ["H", "2i", 0.2663, 0.3936, 0.0212], ["H", "2i", 0.255, 0.0934, 0.801], ["H", "2i", 0.3154, 0.5614, 0.8357], ["H", "2i", 0.2939, 0.8412, 0.9577], ["H", "2i", 0.3608, 0.2026, 0.3558], ["H", "2i", 0.4324, -0.0261, 0.8272], ["H", "2i", 0.4714, 0.2124, 0.8722], ["H", "2i", 0.4878, 0.7732, 0.3075], ["Cd", "2i", 0.0497, 0.5712, 0.2337], ["C", "2i", 0.1209, 0.1598, 0.1735], ["C", "2i", 0.1352, 0.8419, 0.1533], ["C", "2i", 0.1717, 0.9924, 0.1111], ["C", "2i", 0.2167, 0.1134, 0.5302], ["C", "2i", 0.2391, 0.2768, 0.044], ["C", "2i", 0.2372, 0.6287, 0.4761], ["C", "2i", 0.2547, 0.9701, 0.0093], ["C", "2i", 0.2885, 0.1135, 0.9731], ["C", "2i", 0.3005, 0.6214, 0.6694], ["C", "2i", 0.3613, 0.6738, 0.5715], ["C", "2i", 0.368, 0.0964, 0.862], ["C", "2i", 0.4094, 0.2018, 0.5249], ["C", "2i", 0.4556, 0.747, 0.3839], ["C", "2i", 0.4602, 0.2394, 0.4294], ["O", "2i", 0.066, 0.8719, 0.2481], ["O", "2i", 0.1329, 0.5427, 0.6575], ["O", "2i", 0.1757, 0.6883, 0.0932], ["O", "2i", 0.2337, 0.4949, 0.8741], ["O", "2i", 0.4163, 0.6564, 0.7527]], "relaxed_in": "r²SCAN+rVV10", "starting_structure": "a measured one from the Crystallography Open Database"}, "ground_state": {"method": "r²SCAN+rVV10", "program": "dft", "energy_above_hull_meV_per_atom": 149, "magnetic_order": "none"}, "notes_on_the_results": {"notes": ["Every transition is moved up by 0.96 eV, which makes the least direct gap 4.50 eV, as in HSE06. That is also its band gap, to within 0.02 eV.", "The transition across r²SCAN+rVV10's least direct gap, at the zone-boundary point k = (0, 0.5, −0.5), is forbidden or nearly so: its Kane energy 2|p|²/m is under 0.01 eV. The first transition at that point whose mean Kane energy is 1 eV or more lies 0.47 eV higher.", "Some polarisation reaches 1 per μm at 4.59 eV, and at 4.85 eV all of them do, a spread of 0.27 eV. The first polarisation lies at 43° from b and the last nearly perpendicular to the bc plane, 74° apart.", "Up to 11 eV, the mean ε₂, smoothed by 0.1 eV, has peaks of 3.4 at 5.4 eV, 4.1 at 6.3 eV, 3.2 at 6.7 eV and 1.9 at 8.3 eV.", "The onsets share the error of HSE06's gap. In our tests on crystals other than halides to which it gave 4 to 6 eV, HSE06 missed 14 measured band gaps by 0.4 eV on average, nearly always too narrow, and 28 edges of absorption by as much, either way.", "The remaining notes are on the crystal's structure and ground state.", "Its volume ends 7% smaller than in the measured structure from which it began. The calculation leaves out thermal and zero-point expansion."]}, "run_times": {"this_property": ["HSE06 single point with band energies (72 atoms, 12 k-points, bands at 6 k-points): 39 s on 32 vCPUs (AMD EPYC).", "r²SCAN+rVV10 single point with independent-particle optics (72 atoms, 32 k-points, 16-point k-mesh for the optics, 298 bands, k·p interpolation between the k-points): 71 s on 16 vCPUs (AMD EPYC).", "r²SCAN+rVV10 single point with independent-particle optics (72 atoms, 32 k-points, 1 k-point for the optics, 107 empty bands): 46 s on 16 vCPUs (AMD EPYC).", "Together these used 52 vCPU-minutes."]}}